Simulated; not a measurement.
{"formula": "Rb2PbUTe4", "space_group": "P2/m", "property": "Bader charges", "method": {"name": "r²SCAN+rVV10, with Bader's analysis of the density", "program": "our DFT code", "known_error": "In our tests on over 100 crystals, our DFT code's and VASP's mean charges of an element differed by 0.01 e in the median, and by about 0.3 e at most, in perchlorates, where our DFT code's match a calculation with all the electrons."}, "notes": ["Sites are numbered by element in the order of the structure's list, and are given only where an element's atoms differ by 0.05 e or more.", "A Bader charge is not an oxidation state: in a salt it's usually smaller, and in an alloy it also counts how the atoms share the space.", "Our own script averages the atoms' charges, and gives any maximum of the density on a bond between two like atoms of a non-metal or metalloid to those atoms.", "The values leave out spin–orbit coupling.", "The remaining notes are on the crystal's structure and ground state.", "A partly filled 5f shell has several states in r²SCAN, and a calculation can end in one that is up to 0.1 eV per atom above the lowest, with another gap and another ranking of the magnetic orders.", "The ground state's moments on uranium are the spins alone, without the orbital moments that spin–orbit coupling brings. The real moments on uranium, and their order, may be quite different, or they may vanish.", "With moments on an open 5f shell, the gap in r²SCAN+rVV10 was typically one to two thirds of HSE06's in our tests, both without spin–orbit coupling, which may narrow them.", "With spin–orbit coupling a gap in r²SCAN+rVV10 is usually too narrow, so it needn't be nearer the real one than the gap without.", "r²SCAN+rVV10 can choose the wrong magnetic order, or give one to a crystal that really has none."], "caution": "The crystal's structure or ground state is in some doubt; see the notes after the results.", "structure": {"cell": {"a": 8.045, "b": 4.627, "c": 8.735, "beta": 107.33}, "sites": [["Rb", "1a", 0, 0, 0], ["Rb", "1e", 0.5, 0.5, 0], ["Pb", "1f", 0, 0.5, 0.5], ["U", "1g", 0.5, 0, 0.5], ["Te", "2m", 0.2545, 0, 0.7048], ["Te", "2n", 0.2784, 0.5, 0.2975]], "relaxed_in": "r²SCAN+rVV10", "starting_structure": "a calculated one from the Alexandria database"}, "values": {"mean_charges_e": {"Rb": 0.78, "Pb": 0.8, "U": 1.81, "Te": -1.04}, "charges_of_unlike_sites_e": {"Te1": -1.0, "Te2": -1.08}, "mean_basin_volumes_Å3": {"Rb": 30.3, "Pb": 28.0, "U": 23.5, "Te": 49.5}}, "ground_state": {"method": "r²SCAN+rVV10", "program": "our DFT code", "energy_above_hull_meV_per_atom": 0, "magnetic_order": "antiferromagnetic", "kind_of_order_is_decided_in_this_method": false}, "notes_on_the_results": {"notes": ["The remaining notes are on the crystal's structure and ground state.", "The magnetic order is undecided, since the lowest states are too close to rank with confidence."]}, "run_times": {"this_property": ["Our DFT code, r²SCAN+rVV10 single point with Bader charges (16 atoms, 64 k-points, spin-polarised): 2.2 min on 16 vCPUs (Intel Xeon)."]}}